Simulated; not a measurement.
{"formula": "V4Ru5Zn", "space_group": "P4/mmm", "property": "magnetic ordering temperature, exchange couplings and magnons", "method": {"name": "r²SCAN linear response, with a classical Monte Carlo", "program": "The DFT code and UppASD 6.0.2"}, "notes": ["The spins are turned slightly, with all the electrons free to relax, and the energy is mapped on E = −Σ J e·e over pairs of unit vectors, so a positive J favours parallel spins.", "The model leaves out anisotropy, which can hold a collinear order against a small gain.", "The Curie–Weiss temperature is much rougher than an ordering temperature, and can have the wrong sign where couplings compete.", "A coupling's neighbours are the number of such pairs that an atom of its first site has, on average.", "An element's sites are numbered as they come in the structure."], "caution": "Some of these results are doubtful; see the notes after them.", "values": {"curie_temperature_K": null, "mean_field_temperature_K": 167, "curie_weiss_temperature_K": 167, "model_keeps_the_order": false, "magnon_bandwidth_meV": null, "mean_spins_with_what_they_induce_μB": {"V1": 0.5, "V2": 0.26}, "chief_couplings": [{"pair": "V1–V1", "distance_Å": 2.99, "neighbours": 4, "J_meV": 8.6}, {"pair": "V1–V1", "distance_Å": 3.02, "neighbours": 1, "J_meV": 6.2}, {"pair": "V1–V1", "distance_Å": 4.23, "neighbours": 4, "J_meV": -1.4}, {"pair": "V1–V1", "distance_Å": 4.25, "neighbours": 4, "J_meV": -1.5}, {"pair": "V2–V2", "distance_Å": 2.99, "neighbours": 4, "J_meV": 4.3}, {"pair": "V2–V2", "distance_Å": 4.23, "neighbours": 4, "J_meV": 2.0}, {"pair": "V2–V2", "distance_Å": 8.34, "neighbours": 4, "J_meV": -0.06}, {"pair": "V1–V2", "distance_Å": 3.07, "neighbours": 1, "J_meV": 1.9}, {"pair": "V1–V2", "distance_Å": 5.22, "neighbours": 4, "J_meV": 1.2}]}, "structure": {"cell": {"a": 2.99, "c": 14.962}, "sites": [["V", "2g", 0, 0, 0.1009], ["V", "2g", 0, 0, 0.3059], ["Ru", "1c", 0.5, 0.5, 0], ["Ru", "2h", 0.5, 0.5, 0.1977], ["Ru", "2h", 0.5, 0.5, 0.3935], ["Zn", "1b", 0, 0, 0.5]], "relaxed_in": "r²SCAN", "starting_structure": "a calculated one from the Open Quantum Materials Database"}, "ground_state": {"method": "r²SCAN", "program": "dft", "energy_above_hull_meV_per_atom": 19, "magnetic_order": "ferromagnetic", "kind_of_order_is_decided_in_this_method": false}, "notes_on_the_results": {"notes": ["In this calculation it is a metal. The moment on Ru3 (0.11 μB) counts as induced, and not as a spin. Induced moments are by Hirshfeld's partitioning.", "All of one atom's couplings add up to: V1 +46.7, V2 +36.8 meV. The model fades them out between 12 and 24 Å, and each sum is of the faded ones, though the chief couplings are given whole.", "Cooled in UppASD, the model ends in another collinear order, 0.04 meV per spin below this order. That gain is 0.2% of the cooled state's energy. In that state the V2–V2 pairs at 7.19 Å that are parallel in this order have a mean cosine of −1.00, and the V2–V2 pairs at 8.34 Å that are parallel in this order have a mean cosine of −1.00.", "In a classical Monte Carlo (UppASD) the cooled state orders at 124 K, against 167 K in mean field. Since that state isn't the collinear order that was calculated, only the mean-field figure, which is nearly the same for both, is given as a value. In one direction its order has next to no stiffness, since its layers or chains are hardly coupled or since couplings cancel, and a lone layer or chain of such spins never quite orders. So the Monte Carlo's figure is only an estimate: the temperature at which the order spreads across the finite sample that was simulated, or across one of its layers. Whether and where the real crystal orders would depend on its anisotropy and on quantum fluctuations, which are left out.", "The response is on a k-mesh of 648 points, with a smearing of 0.1 eV.", "A metal's distant couplings converge slowly. In our test on 142 metals of up to 16 atoms, by the force theorem, a k-mesh 1.5 times as fine, with the couplings faded out by 36 Å, changed the mean-field temperature by a median 1%. It changed those stiffnesses and magnon speeds that we would give as values by a median 3%, and one in ten by over 14%, and it reversed the order's stability against small turns in 9 of the metals.", "The remaining notes are on the crystal's structure and ground state.", "The magnetic order is undecided, since the lowest states are too close to rank with confidence. DFT often gives a metal weak moments that the real one lacks, so this one's may not be real."]}, "run_times": {"this_property": ["r²SCAN single point (10 atoms, 128 k-points, spin-polarised, light settings): 12 s on 4 vCPUs (AMD EPYC).", "r²SCAN single point with exchange couplings (10 atoms, 648 k-points, spin-polarised): 14 min on 8 vCPUs (Intel Xeon).", "UppASD, classical Heisenberg Monte Carlo temperature scan with the model's ground state and spin waves (4 spins and 3,384 couplings per cell, supercells of some thousands of spins): 17 min on 4 vCPUs (Intel Xeon).", "Together these used 3.1 vCPU-hours."]}}